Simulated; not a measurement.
{"series": "Wet etching by H₃PO₄, with 3 further water molecules: Ge(OH)–OGeH₃, with OH or OGeH₃ on the centre", "what_changes": "the number of OGeH₃ groups on the centre", "about": "These values are gathered from the members' own records, and the series may have further members that aren't given here. A pair of members is compared in the methods that have both. The methods disagree on it if two put it in opposite orders, each by more than any stated margin, and it's otherwise too close to tell if one is within that margin. Signs are counted likewise. A percentage is null where the mean size is within the margin. Agreement between methods doesn't show that they're right.", "quantities": [{"quantity": "the free-energy barrier at 25 °C, in kJ/mol, as the largest rise from the separate reactants, their complex or an intermediate", "methods_and_checks": ["Each cluster is a free molecule, whose name gives the bond that breaks after a dash, or as atoms 1 and 2 of its SMILES, and one step's rate isn't a film's etch rate. The functionals' values are def2-TZVPD single points by PySCF 2.15.1, in SMD water unless another continuum is named, on B3LYP-D4's structures, which a learned potential proposed, and with B3LYP-D4's vibrations. Any CCSD(T) is Psi4 1.11's DLPNO, with MP2's correction to the basis limit and ωB97M-V's solvation. The separate reactants are the cluster alone, and the etchant with its waters, each at 1 mol/L but for water, which is pure. Every method's barrier is along the path whose top is the lowest found by ωB97M-V, though it may start from a minimum beside that path, and every method's highest free energy is on that same path, which needn't be the lowest by the other methods. These calculations missed their check against measurements. ωB97M-V's barriers are 13 kJ/mol (17%) off on average for molecules in water, and order 49 of 53 clearly different pairs rightly, but its differences are about as far off as the measured ones are large. Against films' etch rates it's 27 kJ/mol (30%) off for Si, Ge and their compounds, and 44 (54%) too low for metals' oxides. It orders only 24 of 35 clear pairs of films rightly, and wrongly makes nitride faster than silica in dilute HF, and Ge slower than Si in H₂O₂."], "members": [{"member": "Ge(OH)₃–OGeH₃", "note": "Associative.", "ωB97M-V": 34.2, "PBE0-D3(BJ)": 35.4, "r²SCAN-D4": 28.8, "LC-ωPBE-D3(BJ)": 39.8, "ωB97M-V in C-PCM": 29.5}, {"member": "Ge(OGeH₃)(OH)₂–OGeH₃", "note": "Associative.", "ωB97M-V": 30.1, "PBE0-D3(BJ)": 33.0, "r²SCAN-D4": 27.3, "LC-ωPBE-D3(BJ)": 33.8, "ωB97M-V in C-PCM": 25.1}, {"member": "Ge(OGeH₃)₂(OH)–OGeH₃", "note": "Associative.", "ωB97M-V": 40.4, "PBE0-D3(BJ)": 38.8, "r²SCAN-D4": 32.8, "LC-ωPBE-D3(BJ)": 38.3, "ωB97M-V in C-PCM": 45.6}], "agreement": {"margin": 4.0, "all methods": {"on_each_member's_sign": {"agree": 3, "disagree": 0}, "on_each_pair's_order": {"agree": 1, "disagree": 0, "too_close_to_tell": 2}}, "PBE0-D3(BJ) against ωB97M-V": {"on_each_member's_sign": {"agree": 3, "disagree": 0}, "on_each_pair's_order": {"agree": 1, "disagree": 0, "too_close_to_tell": 2}, "mean_difference": 0.833, "mean_absolute_difference_as_percent_of_the_mean_size": 5.4, "mean_absolute_difference_in_changes_between_members_as_percent_of_their_mean_size": 43.7}, "r²SCAN-D4 against ωB97M-V": {"on_each_member's_sign": {"agree": 3, "disagree": 0}, "on_each_pair's_order": {"agree": 1, "disagree": 0, "too_close_to_tell": 2}, "mean_difference": -5.27, "mean_absolute_difference_as_percent_of_the_mean_size": 15.1, "mean_absolute_difference_in_changes_between_members_as_percent_of_their_mean_size": 46.6}, "LC-ωPBE-D3(BJ) against ωB97M-V": {"on_each_member's_sign": {"agree": 3, "disagree": 0}, "on_each_pair's_order": {"agree": 2, "disagree": 0, "too_close_to_tell": 1}, "mean_difference": 2.4, "mean_absolute_difference_as_percent_of_the_mean_size": 10.9, "mean_absolute_difference_in_changes_between_members_as_percent_of_their_mean_size": 74.8}, "ωB97M-V in C-PCM against ωB97M-V": {"on_each_member's_sign": {"agree": 3, "disagree": 0}, "on_each_pair's_order": {"agree": 3, "disagree": 0}, "mean_difference": -1.5, "mean_absolute_difference_as_percent_of_the_mean_size": 14.2, "mean_absolute_difference_in_changes_between_members_as_percent_of_their_mean_size": 99.0}}}, {"quantity": "the path's highest free energy above the separate reactants at 25 °C, in kJ/mol", "methods_and_checks": ["Each cluster is a free molecule, whose name gives the bond that breaks after a dash, or as atoms 1 and 2 of its SMILES, and one step's rate isn't a film's etch rate. The functionals' values are def2-TZVPD single points by PySCF 2.15.1, in SMD water unless another continuum is named, on B3LYP-D4's structures, which a learned potential proposed, and with B3LYP-D4's vibrations. Any CCSD(T) is Psi4 1.11's DLPNO, with MP2's correction to the basis limit and ωB97M-V's solvation. The separate reactants are the cluster alone, and the etchant with its waters, each at 1 mol/L but for water, which is pure. Every method's barrier is along the path whose top is the lowest found by ωB97M-V, though it may start from a minimum beside that path, and every method's highest free energy is on that same path, which needn't be the lowest by the other methods. These calculations missed their check against measurements. ωB97M-V's barriers are 13 kJ/mol (17%) off on average for molecules in water, and order 49 of 53 clearly different pairs rightly, but its differences are about as far off as the measured ones are large. Against films' etch rates it's 27 kJ/mol (30%) off for Si, Ge and their compounds, and 44 (54%) too low for metals' oxides. It orders only 24 of 35 clear pairs of films rightly, and wrongly makes nitride faster than silica in dilute HF, and Ge slower than Si in H₂O₂."], "members": [{"member": "Ge(OH)₃–OGeH₃", "ωB97M-V": 34.2, "PBE0-D3(BJ)": 35.4, "r²SCAN-D4": 28.8, "LC-ωPBE-D3(BJ)": 39.8, "ωB97M-V in C-PCM": 29.5}, {"member": "Ge(OGeH₃)(OH)₂–OGeH₃", "ωB97M-V": 30.1, "PBE0-D3(BJ)": 30.1, "r²SCAN-D4": 23.9, "LC-ωPBE-D3(BJ)": 33.8, "ωB97M-V in C-PCM": 25.1}, {"member": "Ge(OGeH₃)₂(OH)–OGeH₃", "ωB97M-V": 40.4, "PBE0-D3(BJ)": 33.9, "r²SCAN-D4": 27.5, "LC-ωPBE-D3(BJ)": 38.3, "ωB97M-V in C-PCM": 45.6}], "agreement": {"margin": 4.0, "all methods": {"on_each_member's_sign": {"agree": 3, "disagree": 0}, "on_each_pair's_order": {"agree": 1, "disagree": 0, "too_close_to_tell": 2}}, "PBE0-D3(BJ) against ωB97M-V": {"on_each_member's_sign": {"agree": 3, "disagree": 0}, "on_each_pair's_order": {"agree": 1, "disagree": 0, "too_close_to_tell": 2}, "mean_difference": -1.77, "mean_absolute_difference_as_percent_of_the_mean_size": 7.4, "mean_absolute_difference_in_changes_between_members_as_percent_of_their_mean_size": 74.8}, "r²SCAN-D4 against ωB97M-V": {"on_each_member's_sign": {"agree": 3, "disagree": 0}, "on_each_pair's_order": {"agree": 1, "disagree": 0, "too_close_to_tell": 2}, "mean_difference": -8.17, "mean_absolute_difference_as_percent_of_the_mean_size": 23.4, "mean_absolute_difference_in_changes_between_members_as_percent_of_their_mean_size": 72.8}, "LC-ωPBE-D3(BJ) against ωB97M-V": {"on_each_member's_sign": {"agree": 3, "disagree": 0}, "on_each_pair's_order": {"agree": 2, "disagree": 0, "too_close_to_tell": 1}, "mean_difference": 2.4, "mean_absolute_difference_as_percent_of_the_mean_size": 10.9, "mean_absolute_difference_in_changes_between_members_as_percent_of_their_mean_size": 74.8}, "ωB97M-V in C-PCM against ωB97M-V": {"on_each_member's_sign": {"agree": 3, "disagree": 0}, "on_each_pair's_order": {"agree": 3, "disagree": 0}, "mean_difference": -1.5, "mean_absolute_difference_as_percent_of_the_mean_size": 14.2, "mean_absolute_difference_in_changes_between_members_as_percent_of_their_mean_size": 99.0}}}, {"quantity": "the free energy of the whole reaction with the neutral reagent, between separate molecules with no explicit water at 25 °C, in kJ/mol", "methods_and_checks": ["Each cluster is a free molecule, whose name gives the bond that breaks after a dash, or as atoms 1 and 2 of its SMILES, and one step's rate isn't a film's etch rate. The functionals' values are def2-TZVPD single points by PySCF 2.15.1, in SMD water unless another continuum is named, on B3LYP-D4's structures, which a learned potential proposed, and with B3LYP-D4's vibrations. Any CCSD(T) is Psi4 1.11's DLPNO, with MP2's correction to the basis limit and ωB97M-V's solvation. The separate reactants are the cluster alone, and the etchant with its waters, each at 1 mol/L but for water, which is pure.", "Against eight measured equilibria, ωB97M-V's net reactions are 28 kJ/mol (109%) too favourable for the four in which HF replaces a borate's OH, and 6 (47%) off on average for the rest."], "members": [{"member": "Ge(OH)₃–OGeH₃", "ωB97M-V": 4.8, "PBE0-D3(BJ)": 3.7, "r²SCAN-D4": 5.0, "LC-ωPBE-D3(BJ)": 4.8, "CCSD(T)": 6.6, "ωB97M-V in C-PCM": 8.1}, {"member": "Ge(OGeH₃)(OH)₂–OGeH₃", "ωB97M-V": -0.1, "PBE0-D3(BJ)": -2.8, "r²SCAN-D4": -1.3, "LC-ωPBE-D3(BJ)": -1.0, "CCSD(T)": 0.3, "ωB97M-V in C-PCM": 4.4}, {"member": "Ge(OGeH₃)₂(OH)–OGeH₃", "ωB97M-V": -4.0, "PBE0-D3(BJ)": -7.7, "r²SCAN-D4": -4.9, "LC-ωPBE-D3(BJ)": -5.3, "ωB97M-V in C-PCM": 8.2}], "agreement": {"margin": 4.0, "all methods": {"on_each_member's_sign": {"agree": 0, "disagree": 1, "too_close_to_tell": 2}, "on_each_pair's_order": {"agree": 0, "disagree": 0, "too_close_to_tell": 3}}, "PBE0-D3(BJ) against ωB97M-V": {"on_each_member's_sign": {"agree": 0, "disagree": 0, "too_close_to_tell": 3}, "on_each_pair's_order": {"agree": 2, "disagree": 0, "too_close_to_tell": 1}, "mean_difference": -2.5, "mean_absolute_difference_as_percent_of_the_mean_size": null, "mean_absolute_difference_in_changes_between_members_as_percent_of_their_mean_size": 29.5}, "r²SCAN-D4 against ωB97M-V": {"on_each_member's_sign": {"agree": 1, "disagree": 0, "too_close_to_tell": 2}, "on_each_pair's_order": {"agree": 2, "disagree": 0, "too_close_to_tell": 1}, "mean_difference": -0.633, "mean_absolute_difference_as_percent_of_the_mean_size": null, "mean_absolute_difference_in_changes_between_members_as_percent_of_their_mean_size": 15.9}, "LC-ωPBE-D3(BJ) against ωB97M-V": {"on_each_member's_sign": {"agree": 1, "disagree": 0, "too_close_to_tell": 2}, "on_each_pair's_order": {"agree": 2, "disagree": 0, "too_close_to_tell": 1}, "mean_difference": -0.733, "mean_absolute_difference_as_percent_of_the_mean_size": null, "mean_absolute_difference_in_changes_between_members_as_percent_of_their_mean_size": 14.8}, "ωB97M-V in C-PCM against ωB97M-V": {"on_each_member's_sign": {"agree": 1, "disagree": 0, "too_close_to_tell": 2}, "on_each_pair's_order": {"agree": 0, "disagree": 0, "too_close_to_tell": 3}, "mean_difference": 6.67, "mean_absolute_difference_as_percent_of_the_mean_size": null, "mean_absolute_difference_in_changes_between_members_as_percent_of_their_mean_size": 101.1}, "CCSD(T) against ωB97M-V": {"on_each_member's_sign": {"agree": 1, "disagree": 0, "too_close_to_tell": 1}, "on_each_pair's_order": {"agree": 1, "disagree": 0}, "mean_difference": 1.1, "mean_absolute_difference_as_percent_of_the_mean_size": null, "mean_absolute_difference_in_changes_between_members_as_percent_of_their_mean_size": 28.6}}}]}